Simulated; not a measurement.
{"formula": "Na4CoIr3S8", "space_group": "R-3m", "property": "spin–orbit splittings at the band edges", "method": {"name": "r²SCAN with spin–orbit coupling", "program": "dft", "known_error": "In our tests on 11 semiconductors with no atom heavier than tellurium, r²SCAN's split-off energies were typically 5% under the measured ones (in Carrier and Wei, arXiv:cond-mat/0403409), while its gaps are usually too narrow, and its spin splittings have had only one test against measurement (Sakano et al., arXiv:1205.3005)."}, "notes": ["The bands, and so the gap, were made self-consistent with spin–orbit coupling, with no atom moved.", "The crystal has an inversion, which with time reversal keeps every level twofold, so no band's spins are split.", "Coordinates of k are in the reciprocal axes of the conventional cell."], "structure": {"cell": {"a": 7.19, "c": 18.648}, "sites": [["Na", "3a", 0, 0, 0], ["Na", "9e", 0.5, 0, 0], ["Co", "3b", 0, 0, 0.5], ["Ir", "9d", 0.5, 0, 0.5], ["S", "6c", 0, 0, 0.2297], ["S", "18h", 0.1625, 0.8375, 0.5622]], "relaxed_in": "r²SCAN", "starting_structure": "a calculated one from the Alexandria database"}, "values": {"r²SCAN_gap_without_the_coupling_eV": 0.78, "r²SCAN_gap_with_the_coupling_eV": 0.74, "valence_top_at": "zone-boundary point k = (0, 0.5, 1)", "conduction_bottom_at": "zone-boundary point k = (0, 0.5, 1)", "valence_spin_splitting_meV": 0, "valence_spin_splitting_coefficient_α_eV_Å": 0, "conduction_spin_splitting_meV": 0, "conduction_spin_splitting_coefficient_α_eV_Å": 0}, "ground_state": {"method": "r²SCAN", "program": "dft", "energy_above_hull_meV_per_atom": 19, "magnetic_order": "none"}, "notes_on_the_results": {"notes": ["Without the coupling, neither edge is a threefold level that lies clear of the other bands, so no split-off energy is given.", "The remaining notes are on the crystal's structure and ground state.", "At its size, the gap in r²SCAN is typically 20 to 40% too narrow, by our tests, and can be under half the real one."]}, "run_times": {"this_property": ["r²SCAN+SOC single point with band energies (16 atoms, 4×4×4 k-mesh, with a search for the band edges over many further k-points): 34 s on 16 vCPUs (Intel Xeon)."]}}